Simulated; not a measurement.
{"step": "AlH(CH3)F* → AlH(CH3)* + F*", "face": "IrAl(110)", "about": "Part of a network of reactions for the thermal atomic layer deposition of IrAl on itself. The slab was cut from the crystal at rev-vdW-DF2's lattice (a = 3.006 Å), and is 6.5 Å thick, with its lowest 50% of atoms held and Al and Ir outermost. In rev-vdW-DF2 it had the lowest surface energy, by only 1 to 3%, of 8 endings of 5 low-index faces that aren't polar, each in its smallest cell, at chemical potentials midway between those of the film's equilibria with its two neighbouring solids. In rev-vdW-DF2's tests of this slab with Cl, CO and an adatom, a finer k-mesh than the energies' moved an energy of adsorption by up to 0.04 eV (2.2%), a wider cell (where the site was the same) by 0.02 eV (1.0%), and more held layers by 0.08 eV (4.1%), where the percentages are of those energies' mean size.", "method": "Plane-wave PAW DFT in our DFT code. rev-vdW-DF2 made the structures and vibrations, from starts that learned potentials proposed, and r²SCAN+rVV10, optB88-vdW and RPBE are single points on those structures. optB88-vdW is close kin to rev-vdW-DF2, so their agreement shows little, and RPBE has no dispersion, so it binds large fragments too weakly. A star marks what is adsorbed. Each fragment is alone in its cell on a clean face, where a film that grows is crowded and rough. Energies are electronic, with no zero-point energy unless they say so. The slab is Al32Ir32, with its lowest 32 atoms held, in a cell of 1.02 nm² by 25 Å, with a dipole correction. Its k-mesh is 2×2 shifted for structures and 3×3 for energies, which are extrapolated from a Gaussian smearing of 0.2 eV. Each energy had a search for lower electronic states. rev-vdW-DF2's also tested for a magnet, and the other methods have spin only where it found one. Wavenumbers are with the slab held still, so by the reduced mass the stretch of a bond to one of its atoms is too low, by up to about half where that atom is much the lighter. Reactants and products are each at their lowest found, and apart, from runs that aren't among those timed here. Free molecules and solids were relaxed in rev-vdW-DF2 too, in cells and meshes of their own, and each method has one cutoff for them and the slab. Atoms count as bonded within 1.22 times the sum of their covalent radii plus 0.1 Å, and hollows of different stacking aren't told apart.", "search": "The learned potential PET-MAD began 18 scans and 40 guesses with the bonds half made, and refined the lowest, which it also tried at 24 other places. Another learned potential climbed from 32 copies of the lowest tops. A second search began from a low pose of AlH(CH3)F* that DFT had relaxed, and DFT also tried pulling that apart. DFT tried 3 of the lowest paths, and a lower one may exist. Moves between sites and conformers are taken to be faster than the step. One calculator jumped between all these structures, which is the likely cause of any warning on its trajectory's energy.", "known_errors": ["Against 15 barriers of small molecules on Ru, Rh, Ir and NiAl, derived from measurements (three are those of functionals that match molecular beams, one of them RPBE), the mean absolute error was 0.41 eV (46% of the mean size) in rev-vdW-DF2, 0.50 (55%) in r²SCAN+rVV10, 0.35 (39%) in optB88-vdW and 0.16 (18%) in RPBE. On average rev-vdW-DF2 put the 7 from the gas 0.56 eV (77%) too low, the 5 splittings on the surface 0.29 eV (31%) too low and the 3 recombinations 0.28 eV (22%) too high. In rev-vdW-DF2, 29 differences between them of over 0.2 eV (0.87 on average) were 58% off, and 86% had the right sign. So rev-vdW-DF2 missed our pass mark (0.2 eV and 25%, with differences under 50% off and 85% right in sign). RPBE met it. Trends between faces are barely tested. No measured case had a halogen, a precursor or a large ligand, or was on Mo or a silicide.", "In all 26 whole reactions that were checked against tabulated enthalpies (of metal halides, carbonyls and RuO₄), all four methods put the way from the gaseous precursor to the film too far uphill, by a mean 1.6 to 1.9 eV a molecule (47% to 57% of the mean size). Their spread doesn't show this error, and how it's shared among the steps is unknown.", "A random 162 steps were searched again on PET-MAD alone, about three times as hard and from another seed. In rev-vdW-DF2 its top was over 0.1 eV lower (about 14% of a typical barrier) in 24, and that much higher in 11. Only 10 of the lower ones were converged saddles that lead to the products, and those were at most 0.5 eV lower.", "As a test of the program alone, VASP made r²SCAN+rVV10 single points on the same structures for 1099 steps of smaller fragments without spin. Its barriers differed from our DFT code's by a mean 0.004 eV (0.6% of their mean size), and by at most 0.03."], "outcome": "The top is a saddle that was converged on DFT's forces, with a negative curvature along its mode. DFT relaxations from its two sides gave the structures before and after it. Those could stop at 0.05 eV/Å, so either may be a shelf and no true minimum.", "top_above_the_reactants_eV": {"rev-vdW-DF2": 1.08, "r²SCAN+rVV10": 1.08, "optB88-vdW": 1.12, "RPBE": 1.14, "range": "0.06 eV, 5% of their mean size (0.04 eV without RPBE)"}, "top_above_the_free_molecule_eV": {"rev-vdW-DF2": -2.08, "r²SCAN+rVV10": -2.54, "optB88-vdW": -1.98, "RPBE": -1.37, "range": "1.17 eV, 59% of their mean size (0.56 eV without RPBE)", "signs": "agree"}, "reaction_energy_eV": {"rev-vdW-DF2": 0.98, "r²SCAN+rVV10": 1.08, "optB88-vdW": 0.96, "RPBE": 0.85, "range": "0.23 eV, 24% of their mean size (0.12 eV without RPBE)", "signs": "agree"}, "rates": {"about": "By transition-state theory, at kT/h over the highest in free energy of the top and the two sides, with no tunnelling, diffusion or count of equivalent paths. Where two fragments meet, a constant is per site, and is to be multiplied by both coverages. The adsorbate's atoms vibrate harmonically on a rigid slab, with imaginary modes and those under 50 cm⁻¹ raised to that, which understates the entropy of what is loosely bound.", "°C": [200, 300, 400], "forward": {"rev-vdW-DF2_zero_point_change_to_the_top_eV": -0.02, "rev-vdW-DF2_prefactor_over_the_top_at_300_°C_per_s": "1.1e+13", "log10_rate_constant_per_s": {"rev-vdW-DF2": [1.7, 3.7, 5.1], "r²SCAN+rVV10": [1.8, 3.8, 5.2], "optB88-vdW": [1.3, 3.4, 4.9], "RPBE": [1.1, 3.2, 4.7], "range": [0.7, 0.6, 0.5], "range_without_RPBE": [0.5, 0.4, 0.3]}}, "backward": {"rev-vdW-DF2_zero_point_change_to_the_top_eV": 0.0, "rev-vdW-DF2_prefactor_over_the_top_at_300_°C_per_s": "8.9e+11", "log10_rate_constant_per_s": {"rev-vdW-DF2": [10.8, 11.0, 11.2], "r²SCAN+rVV10": [11.9, 11.9, 11.9], "optB88-vdW": [10.3, 10.6, 10.8], "RPBE": [8.8, 9.3, 9.7], "range": [3.1, 2.6, 2.2], "range_without_RPBE": [1.6, 1.3, 1.1]}}, "from_the_gas": {"about": "Of an ideal gas that is trapped at every collision, and then either leaves or takes this step, on 15 sites a nm².", "collisions_per_site_and_s_at_10_Pa": [10000.0, 9300.0, 8600.0], "log10_chance_per_collision": {"rev-vdW-DF2": [0.0, 0.0, 0.0], "r²SCAN+rVV10": [0.0, 0.0, 0.0], "optB88-vdW": [0.0, 0.0, 0.0], "RPBE": [0.0, 0.0, 0.0], "range": [0.0, 0.0, 0.0], "range_without_RPBE": [0.0, 0.0, 0.0]}}}, "in_rev-vdW-DF2": {"apart": {"AlH(CH3)F*": "Al to 2 Al and 2 Ir; F to 1 Al; H to 1 Ir", "AlH(CH3)*": "Al to 2 Al and 2 Ir; H to 1 Ir", "F*": "F to 1 Al"}, "along_the_path": {"before": {"eV_against_the_top_on_the_structures_mesh": -1.11, "parting_Al1–F6_Å": 1.82, "bonded": "Al to 2 Al and 2 Ir; F to 1 Al; H to 1 Ir"}, "top": {"eV_against_the_top_on_the_structures_mesh": 0.0, "parting_Al1–F6_Å": 3.26, "bonded": "Al to 2 Al and 2 Ir; F to 2 Al; H to 1 Ir"}, "after": {"eV_against_the_top_on_the_structures_mesh": -0.29, "parting_Al1–F6_Å": 3.85, "bonded": "Al to 2 Al and 2 Ir; F to 1 Al; H to 1 Ir"}}, "at_the_top": {"bonds_to_the_slab_Å": {"Al1–Ir(s)": [2.41, 2.55], "Al1–Al(s)": [2.89, 2.99], "F6–Al(s)": [2.01, 2.06], "H7–Ir(s)": [1.64]}, "own_bonds_Å": {"Al1–C2": 1.95, "C2–H3": 1.1, "C2–H4": 1.1, "C2–H5": 1.1}, "bader_charge_e": 0.19, "bader_charges_e": {"Al1": 2.0, "C2": -0.74, "H3": 0.02, "H4": 0.02, "H5": 0.02, "F6": -0.9, "H7": -0.23}, "work_function_eV": {"clean": 5.22, "with_it": 4.78}, "d_band_centre_of_the_bonded_atoms_when_clean_eV": -1.69, "largest_move_of_a_slab_atom_Å": 0.21, "wavenumbers_cm-1": "14 49 58 90 161 192 210 267 298 449 625 638 662 665 1175 1394 1396 1956 2936 3010 3027", "structure_Å": "Al1 0.00 0.00 1.84; C2 0.05 0.09 3.78; H3 -0.10 1.13 4.13; H4 1.03 -0.25 4.15; H5 -0.73 -0.54 4.24; F6 3.20 -0.27 1.29; H7 1.41 1.47 1.48; Al(s) 1.96 -1.22 -0.05; Al(s) -1.67 1.33 -0.11; Ir(s) 0.94 1.38 -0.08; Ir(s) -0.67 -1.17 -0.15; Al(s) 3.60 1.25 0.04"}}, "notes": ["No barrier was sought between the gas and its adsorbed state."], "doubts": ["Some of these results are doubtful; see the notes after them."], "notes_on_the_results": {"doubts": ["AlH(CH3)F* is 1.16 eV higher in rev-vdW-DF2 in the lowest pose found with no bond past the usual limit.", "AlH(CH3)* is 0.80 eV higher in rev-vdW-DF2 in the lowest pose found with no bond past the usual limit.", "On a rigid slab the saddle has no imaginary mode, so its lowest one is left out of the rates."]}, "run_times": ["a search for a fragment's poses with the learned potential PET-MAD (71 atoms): 293 s on 16 vCPUs (AMD EPYC).", "a search for a step's saddles with the learned potential PET-MAD, 2 runs (71 atoms): 1,261 to 1,377 s each on 16 vCPUs (AMD EPYC, Intel Xeon).", "rev-vdW-DF2 search for a saddle and its ends in our DFT code, with the learned potential PET-MAD choosing the steps, 3 runs (71 atoms): 576 to 1,699 s each on 16 vCPUs (AMD EPYC, Intel Xeon).", "rev-vdW-DF2 relaxation of a slab in our DFT code (64 atoms): 18 s on 16 vCPUs (AMD EPYC).", "rev-vdW-DF2 single point on a slab in our DFT code, with a search for lower electronic states, 3 runs (64 to 71 atoms): 13 to 448 s each on 16 vCPUs (AMD EPYC, Intel Xeon).", "r²SCAN+rVV10 single point on a slab in our DFT code, with a search for lower electronic states, 2 runs (64 to 71 atoms): 79 to 104 s each on 16 vCPUs (AMD EPYC).", "optB88-vdW single point on a slab in our DFT code, with a search for lower electronic states, 2 runs (64 to 71 atoms): 30 to 40 s each on 16 vCPUs (AMD EPYC).", "RPBE single point on a slab in our DFT code, with a search for lower electronic states, 2 runs (64 to 71 atoms): 19 to 33 s each on 16 vCPUs (AMD EPYC).", "searches for saddles and their ends with a learned potential, and not DFT (71 atoms): 21 s on one shared H100.", "rev-vdW-DF2 force constants of an adsorbate by finite differences in our DFT code, 2 runs (71 atoms): 289 to 355 s each on 16 vCPUs (AMD EPYC, Intel Xeon)."]}